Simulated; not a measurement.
{"formula": "C6H4N4O2Zn", "space_group": "P2_12_12_1", "property": "orbital make-up of the electronic states", "method": {"name": "r²SCAN+rVV10, with Löwdin's projections of the states", "program": "our DFT code", "known_error": "In our tests on 61 crystals, our DFT code and VASP agreed within 0.05 eV on a centre and 1 point on a share nine times in ten, but another choice of orbitals often changes a share by 10 to 60% of itself, and typically moves a centre by 0.1 eV, or by 0.3 for an early metal's d and 0.7 for a metal's p."}, "notes": ["Our DFT code projects the states on free atoms' orbitals, made orthogonal by Löwdin's method, and our own script averages over energy, so counts and shares are approximate.", "A shell's centre is the mean energy of the middle 80% of its filled states, over all its element's atoms, and its marks are the means around their 10% and 90% points. Its count includes its share of the bonds, so a formally empty shell has one too.", "In our tests against measurement (in arXiv:1505.05245 and arXiv:2007.11150), r²SCAN put the d states of Zn and Cd 1.6 to 3.2 eV too high.", "Energies are from the valence-band top, and states are counted down to −12 eV, or −17 for Zn 3d. A shell may have gaps between its marks, so its centre is a mean and needn't be a level. Weight in a distant band can pull a mark far out, and the centre too.", "The shares of the highest filled and the lowest empty state are means over any states that are degenerate with them. Those within 0.3 eV can differ, since a flatter band nearby can outweigh that state.", "The rest of the states lies in shells that aren't named, such as most elements' outer s, or in no orbital, as between the atoms. Most metals' empty p shells aren't projected on, so their neighbours' counts and shares take in part of that weight.", "The remaining notes are on the crystal's structure and ground state.", "r²SCAN makes azides too stable beside N₂. So an azide can seem stable though the real one would release energy by giving off N₂.", "The gap in r²SCAN+rVV10 is typically 20 to 30% too narrow, by our tests."], "caution": "Some of these results are doubtful; see the notes after them.", "values": {"filled_shells": {"Zn 3d": {"electrons_per_atom": 9.9, "centre_eV": -4.55, "lower_mark_eV": -6.1, "upper_mark_eV": -3.0}, "C 2p": {"electrons_per_atom": 2.6, "centre_eV": -5.11, "lower_mark_eV": -10.0, "upper_mark_eV": -1.4}, "O 2p": {"electrons_per_atom": 4.8, "centre_eV": -3.09, "lower_mark_eV": -7.2, "upper_mark_eV": -0.6}, "N 2p": {"electrons_per_atom": 3.4, "centre_eV": -4.5, "lower_mark_eV": -8.0, "upper_mark_eV": -0.3}, "H 1s": {"electrons_per_atom": 0.7, "centre_eV": -5.94, "lower_mark_eV": -10.2, "upper_mark_eV": -3.2}}, "shares_within_0.3_eV_of_the_valence_band_top_percent": {"N 2p": 62, "O 2p": 21, "C 2p": 8, "Zn 3d": 7, "the rest": 2}, "shares_within_0.3_eV_of_the_conduction_band_bottom_percent": {"C 2p": 72, "N 2p": 16, "O 2p": 8, "the rest": 5}, "shares_of_the_highest_filled_state_percent": {"N 2p": 75, "C 2p": 11, "O 2p": 7, "Zn 3d": 5, "the rest": 2}, "shares_of_the_lowest_empty_state_percent": {"C 2p": 74, "O 2p": 11, "N 2p": 9, "the rest": 5}}, "structure": {"cell": {"a": 5.832, "b": 10.124, "c": 12.516}, "sites": [["Zn", "4a", 0.194, 0.1732, 0.012], ["C", "4a", 0.0279, 0.5434, 0.0147], ["C", "4a", 0.0579, 0.6461, 0.6872], ["C", "4a", 0.0556, 0.6113, 0.8037], ["C", "4a", 0.0985, 0.0177, 0.659], ["C", "4a", 0.1876, 0.6372, 0.9838], ["C", "4a", 0.2033, 0.671, 0.8765], ["O", "4a", 0.0882, 0.0889, 0.8713], ["O", "4a", 0.201, 0.7311, 0.6574], ["N", "4a", 0.1266, 0.6889, 0.4275], ["N", "4a", 0.1111, 0.9837, 0.5559], ["N", "4a", 0.1512, 0.6777, 0.3321], ["N", "4a", 0.1788, 0.6652, 0.2423], ["H", "4a", 0.0106, 0.513, 0.0973], ["H", "4a", 0.2116, 0.9671, 0.714], ["H", "4a", 0.1723, 0.2575, 0.3484], ["H", "4a", 0.2021, 0.3191, 0.5436]], "relaxed_in": "r²SCAN+rVV10", "starting_structure": "a measured one from the Crystallography Open Database"}, "ground_state": {"method": "r²SCAN+rVV10", "program": "our DFT code", "energy_above_hull_meV_per_atom": 269, "magnetic_order": "none"}, "notes_on_the_results": {"notes": ["What a shell has below the lowest energy that is counted, as in the 2s bands of N, O and F, is left out, so its count can be short. That limit may run through a band here, so the marks and centres of H 1s may depend on it.", "The remaining notes are on the crystal's structure and ground state.", "Its volume ends 7% smaller than in the measured structure from which it began."]}, "run_times": {"this_property": ["Our DFT code, r²SCAN+rVV10 single point with density of states (68 atoms, 45 k-points, 300-point k-mesh for the density of states): 4.2 min on 16 vCPUs (AMD EPYC)."]}}